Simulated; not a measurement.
{"formula": "KCr(SO4)2", "space_group": "P-3", "property": "lattice thermal conductivity", "of": {"temperature_K": 600}, "method": {"name": "the phonons' Boltzmann equation with three-phonon, four-phonon and isotope scattering but none by spins, and wave-like tunnelling between branches, on forces from r²SCAN+U", "program": "The DFT code, phono3py 4.13 and FourPhonon 1.3, with our own scripts for the force constants", "known_error": "In our tests near 300 K, some in PBEsol, crystals that were too anharmonic for this method or had imaginary modes came out at 0.3 to 4 times the measured value."}, "notes": ["The crystal is taken as perfectly ordered, and any mixing of its elements on one kind of site, as in a solid solution, would usually lower the conductivity, and greatly if their masses differ widely.", "The forces are those of the ferromagnetic state that was calculated, at 0 K. Heat that the spins carry is left out, and so is their scattering of phonons. That scattering would lower the lattice's part, above all where the spins are disordered. In our test at 300 K, MnF₂, MnO and MnTe, and NiO and Fe₂O₃ with a U, came out at 0.7 to 1.4 times their measured conductivities, but Cr₂O₃ at 3.4 times.", "An element's sites are numbered in the order in which the structure lists them.", "Wavevectors q are in the reciprocal axes of the conventional cell.", "The remaining notes are on the crystal's structure and ground state.", "In our tests on oxides, the gap in r²SCAN with a U missed measured ones by 0.5 eV on average, and was about as often too wide as too narrow.", "r²SCAN+U can choose the wrong magnetic order, or give one to a crystal that really has none."], "caution": "Some of these results are doubtful; see the notes after them.", "values": {"conductivity_W_per_m_K": null}, "structure": {"cell": {"a": 4.769, "c": 8.029}, "sites": [["K", "1a", 0, 0, 0], ["Cr", "1b", 0, 0, 0.5], ["S", "2d", "1/3", "2/3", 0.2898], ["O", "2d", "1/3", "2/3", 0.1093], ["O", "6g", 0.0594, 0.3561, 0.352]], "relaxed_in": "r²SCAN+U (U = 1 eV on Cr)", "starting_structure": "a calculated one from the Open Quantum Materials Database"}, "ground_state": {"method": "r²SCAN+U", "program": "dft", "energy_above_hull_meV_per_atom": 0, "magnetic_order": "ferromagnetic", "kind_of_order_is_decided_in_this_method": false}, "notes_on_the_results": {"notes": ["The conductivity isn't settled, since the calculation gives its phonons a mean width of 10.3% of their frequencies, which is too wide for the method, whose limit is 8%. That width may be the method's error, since the crystal has stiff bonds, with phonons up to 1284 cm⁻¹, and where such bonds swing, as in a molecular ion, this method can overstate four-phonon scattering. Without four-phonon scattering, whose calculated rates are unsure once they are so high, the mean width would be 3.8%. The fitted force constants give no imaginary phonon.", "The solution itself came to 1.35 W/(m K), as a mean over directions. That and the figures below may be far off, and count as no values. In our tests, crystals that were too anharmonic mostly came out at 0.4 to 0.9 times their measured conductivities, but CuI at 4 times. The force constants were fitted to the forces in 118 randomly displaced supercells, with Born charges found by perturbation theory with PBEsol+U, on the crystal as relaxed in that, with a U of 2.8 eV on Cr.", "By direction, the solution came to 1.70 W/(m K) in the plane of a and b, and 0.64 along c.", "The heat capacity is 2.69 MJ/(m³ K). In displacements as large as classical thermal motion's, the cubic forces are 19% of the harmonic ones. The strongest bonds set that figure, which says little of a loosely held atom. Over all the modes, most of which carry little heat, the phonons' widths are on average 10.3% of their frequencies, and would be 3.8% without four-phonon scattering. Four-phonon collisions make 33% of the scattering of those that carry the heat.", "Half of the heat is carried by phonons below 70 cm⁻¹, and nine tenths below 419, in a spectrum that reaches 1284 and whose widest gap runs from 674 to 1015. Half is carried by free paths of over 2.6 nm, in modes that hold 1.3% of the heat capacity. Half is carried by phonons that are faster than 3.1 km/s, and half by those that live longer than 0.96 ps. These medians follow whichever modes still carry the heat, so more scattering can raise them. Those figures are of the mean over directions. In the worst one, half of the heat is carried by modes that hold 0.49% of the heat capacity, and the carriers' velocities have a median component that way of 1.5 km/s, and their lifetimes a median of 0.99 ps. In the best, those are 0.84%, 2.6 km/s and 0.96 ps.", "By frequency, in steps of 200 cm⁻¹ from zero, the shares of the heat are 70, 18, 5, 1, 0 and 4%, with 2% above 1200. By branch, counted from the lowest at each wavevector, the first 6 carry 10, 24, 24, 2, 2 and 2%, and the other 30 together 36%.", "These are the 8 modes with the largest shares of the heat on this mesh of 847 wavevectors, each with its number of equivalent wavevectors, its frequency, speed and lifetime, and their joint share: branch 3 at q = (1/11, 0, 0), ×6, 41 cm⁻¹, 5.5 km/s, 7.7 ps, 9.7%; branch 2 at q = (1/11, 0, 0), ×6, 28 cm⁻¹, 3.7 km/s, 15 ps, 8.9%; branch 3 at q = (1/11, 0, 1/7), ×6, 48 cm⁻¹, 5.2 km/s, 2.9 ps, 2.6%; branch 3 at q = (0, 1/11, 1/7), ×6, 46 cm⁻¹, 5.1 km/s, 2.3 ps, 2.0%; branch 2 at q = (1/11, 1/11, 0), ×6, 49 cm⁻¹, 3.6 km/s, 5.0 ps, 1.9%; branch 2 at q = (0, 1/11, 1/7), ×6, 34 cm⁻¹, 3.6 km/s, 3.2 ps, 1.4%; branch 2 at q = (1/11, 0, 1/7), ×6, 32 cm⁻¹, 3.5 km/s, 2.8 ps, 1.1%; branch 3 at q = (1/11, 1/11, 0), ×6, 68 cm⁻¹, 4.6 km/s, 1.7 ps, 1.1%. The modes nearest Γ also stand for the longer waves that the mesh misses, so their shares, and those of the lowest frequencies, depend on the mesh. The four-phonon rates are sampled at random, so the lifetime and share of a mode that is scattered mostly that way can be far off.", "It would be 52% higher without four-phonon scattering, the same with one isotope of each element, and the same by relaxation times. Tunnelling between modes gives 37% of it, or 0.50 W/(m K), which is left out of the shares of the heat above. Our own correction for the longest sound waves, which phono3py's mesh samples poorly, gives 8% of the conductivity. In grains of 100 nm, whose walls scatter every phonon, it is 1.25 W/(m K), or 93% as much. That includes 0.50 W/(m K) of tunnelling, which was calculated again with the walls' scattering added to the modes' widths. Of the heat in those grains, tunnelling aside, half is carried below 81 cm⁻¹ and nine tenths below 450, and the lowest three branches carry 53%. With tunnelling, the conductivity within such a grain is 1.57 W/(m K) along a, 1.57 along b and 0.62 along c. Tunnelling isn't calculated again for the mean values without four-phonon scattering and with one isotope of each element, but is held at 0.50 W/(m K).", "By the fitted force constants, the lowest optical mode at Γ is 91 cm⁻¹, moving the atoms mostly perpendicular to c, with 68% of its kinetic energy on K and 26% on O (23% on O2); and the lowest mode of the waves that double the cell, at A, is 40 cm⁻¹, moving the atoms mostly perpendicular to c, with 53% of its kinetic energy on O (48% on O2), 24% on S and 22% on Cr. A mode can be low because its atoms are heavy, so these shares needn't show which atom is held most loosely.", "At 600 K its phonons are strongly damped. Heat then also shifts their frequencies, which is left out, and can change the value by a third or more. The widths and the four-phonon share may be too high, and the conductivity too low, since the crystal has stiff bonds, with phonons up to 1284 cm⁻¹, and where such bonds swing, as in a molecular ion, this method can overstate four-phonon scattering.", "A separate calculation of its harmonic spectrum, by frozen waves, found no imaginary mode at its own wavevectors.", "The remaining notes are on the crystal's structure and ground state.", "The magnetic order is undecided, since the lowest states are too close to rank with confidence."]}, "run_times": {"this_property": ["Drawing of randomly displaced supercells: 2 s on 4 vCPUs (AMD EPYC).", "r²SCAN+U single point, 118 runs (spin-polarised): from 8 s (36 atoms, 2×2×2 k-mesh) to 23 s (60 atoms, 12 k-points) on 16 vCPUs (AMD EPYC), summing to 26 min.", "r²SCAN+U single point, 4 runs (36 atoms, 6 k-points, spin-polarised): 17 to 19 s each on 4 vCPUs (AMD EPYC), summing to 72 s.", "PBEsol+U single point, 2 runs (12 atoms, spin-polarised): 8 s (75 k-points) and 15 s (288 k-points) on 4 vCPUs (AMD EPYC).", "PBEsol+U relaxation (12 atoms, 75 k-points, spin-polarised, 6 steps): 15 s on 4 vCPUs (AMD EPYC).", "PBEsol+U single point with band energies, 2 runs (12 atoms, 288 k-points, spin-polarised): 10 s (bands at 98 k-points) and 11 s (bands at 62 k-points) on 16 vCPUs (AMD EPYC).", "PBEsol+U DFPT permittivity and Born charges with their ground state (12 atoms, 150 k-points, further k-points of its own for the field's response, spin-polarised): 20 s on 16 vCPUs (AMD EPYC).", "phono3py and FourPhonon, phonon Boltzmann transport with three-phonon scattering and randomly sampled four-phonon processes, after a fit of force constants to given forces (12 atoms, 847 three-phonon q-points): 4.8 min on 16 vCPUs (Intel Xeon).", "Together these used 8.4 vCPU-hours."]}}